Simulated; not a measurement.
{"formula": "HgBeSe2", "space_group": "Pna2_1", "property": "point defect", "of": {"defect": "Pm on Hg's site"}, "method": {"name": "r²SCAN supercell at one k-point, searched from several starting structures in PBEsol, corrected for its size, and set against HSE06's band edges, with the 4f electrons of Pm held in the core, as many as Pm³⁺ has", "program": "VASP 6.6.1, with our DFT code for the band edges and the permittivity, and pydefect 0.10.1 for the correction", "known_error": "This sort of defect wasn't checked systematically, but donors' levels deeper than 0.1 eV were 0.4 eV from measured ones on average, and anion vacancies' 0.6 eV; any level at which the 4f shell of Pm gains or loses an electron is missing, and so is any charge that needs one; formation energies were 0.5 eV off for Schottky and Frenkel pairs, nearly all in halides, and a like calculation of neutral oxygen vacancies was 0.8 eV off."}, "notes": ["Charges from +1 to −1 were calculated, in a supercell of 48 atoms whose images lie 9.5 Å apart. There, at one mean-value k-point, away from Γ, VASP relaxed eleven defect structures with PBEsol, and then, with r²SCAN, the best at each charge that the defect held. A relaxation stops, often at its first step in the second functional, once it is predicted to gain under 4 meV more in the first or 8 meV in the second, and that gain is counted. One that runs out of steps may have up to 50 meV left. The size correction (after Kumagai and Oba) uses a static permittivity of 13.3 to 14.6 by axis.", "The 4f electrons of Pm are held in the core, so any band edge, level or trapping that they would bring is left out.", "This Pm has its usual valence at a charge of +1, so at −1 the last electrons may be trapped on the host's atoms beside it. Only the nearest neighbours are listed, so longer bonds may be left out.", "The remaining notes are on the crystal's structure and ground state.", "The gap in r²SCAN is typically 20 to 30% too narrow, by our tests.", "With spin–orbit coupling a gap in r²SCAN is usually too narrow, so it needn't be nearer the real one than the gap without."], "caution": "Some of these results are doubtful; see the notes after them.", "structure": {"cell": {"a": 6.797, "b": 8.027, "c": 6.567}, "sites": [["Hg", "4a", 0.0879, 0.1249, 0], ["Be", "4a", 0.0712, 0.6256, 0.0068], ["Se", "4a", 0.0536, 0.5962, 0.6653], ["Se", "4a", 0.1103, 0.1527, 0.5978]], "relaxed_in": "r²SCAN", "starting_structure": "a calculated one from the Alexandria database"}, "values": {"host_band_gap_eV": 1.92, "stable_charges": [1, -1], "transition_levels": [{"charges": "+1/-1", "above_valence_band_eV": 1.79, "below_conduction_band_eV": 0.12}], "formation_energy_with_fermi_level_at_valence_band_top_eV": {"+1": 0.31, "-1": 3.9}, "formation_energy_with_fermi_level_in_mid_gap_eV": 1.27, "growth_for_these_energies": {"favours_the_defect": "most", "chemical_potentials_from_elements_at_0_K_eV": {"Pm": -4.75, "Hg": 0.0}, "in_equilibrium_with": ["the phases into which the crystal would decompose, in its place", "elemental Hg", "solid HgSe from the Materials Project", "solid Pm₂Se₃ from the Materials Project"]}}, "ground_state": {"method": "r²SCAN", "program": "our DFT code", "energy_above_hull_meV_per_atom": 30, "magnetic_order": "none"}, "notes_on_the_results": {"notes": ["Aligned by the mean electrostatic potential, HSE06's valence-band top lies 0.29 eV below r²SCAN's, and its conduction-band bottom 0.18 eV above r²SCAN's, whose gap is 1.45 eV with the supercell's settings. These values leave out spin–orbit coupling, which narrows the ground state's gap by 0.10 eV. Unless it is said below, a deep level stays put while those edges move, so its depth changes by that edge's shift.", "The level (+1/−1) takes more than one electron at once (negative U), and there the charge 0 lies 0.11 eV higher by a hydrogen-like estimate.", "At a charge of +1, it has 4 Se at 2.77 to 2.83 Å, where Hg had 4 Se at 2.66 to 2.68 Å. At a charge of −1, it has 6 Se at 2.82 to 3.16 Å and 1 Be at 3.42 Å, where Hg had 4 Se at 2.66 to 2.68 Å, and lies 0.6 Å off the site, and 2 Se atoms have moved 0.8 to 0.9 Å towards the defect's site.", "These energies put the crystal 30 meV per atom above its competing phases of other formulas, so it is taken as level with them, which narrows the chemical potentials' range or fixes them."]}, "run_times": {"this_property": ["Our DFT code, r²SCAN single point (16 atoms, 36 k-points): 16 s on 4 vCPUs (AMD EPYC).", "Our DFT code, HSE06 single point (16 atoms, 54 k-points): 5.3 min on 16 vCPUs (Intel Xeon).", "Our DFT code, r²SCAN single point with band energies (16 atoms, 54 k-points, bands at 4 k-points): 27 s on 4 vCPUs (AMD EPYC).", "Our DFT code, r²SCAN DFPT Γ-point phonons, permittivity and Born charges with their ground state (16 atoms, 72 k-points, further k-points of its own for the field's response): 3.0 min on 16 vCPUs (AMD EPYC).", "pydefect, finite-size charge corrections, 18 runs: 2 to 4 s each on 4 vCPUs (AMD EPYC), summing to 49 s.", "Its runs, timed or not, include those on the perfect crystal, and any on an element, but not those behind its hull of competing phases."]}}